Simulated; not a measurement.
{"formula": "Y2AgIn2", "space_group": "C2/m", "property": "relaxed structure and formation energy", "method": {"name": "r²SCAN", "program": "dft", "known_error": "On alloys and other crystals with few anions or none in our tests, it missed measured formation enthalpies by 0.05 eV per atom and volumes by 1.5% on average. Its competing phases and elements may have used any of our builds. Put on one zero, their energies agreed within 0.13 meV per atom in nine of ten, but about one magnetic run in fifty ended in another state."}, "notes": ["A learned potential took the relaxation's first steps, and DFT finished it. No distortion of lower symmetry was looked for, except any that an order of spins or orbitals brings, so the crystal may be unstable against one.", "The hull is built from a list of measured and predicted phases of these elements, in the same method. Most of those were relaxed by a learned potential and then loosely by DFT, which in a few left the potential's cell as it was.", "In our tests the cohesive energies of 22 transition metals missed by 0.4 eV per atom on average, and a compound carries its elements' errors in proportion.", "The states at the Fermi level are averaged over about 0.1 eV.", "A label such as Y1 counts that element's sites, in the structure's order.", "The formation energy is relative to hcp Y (ferromagnetic in r²SCAN, unlike the real metal; the moments lower that metal by about 40 meV per Y atom), fcc Ag and tetragonal In.", "Our list of phases has no other structure of this formula, so none was compared."], "values": {"formation_energy_eV_per_atom": -0.534, "energy_above_hull_meV_per_atom": 22, "cohesive_energy_eV_per_atom": 3.72, "band_gap_eV": 0.0, "states_at_fermi_level_per_eV_per_atom": 0.53, "unenhanced_sommerfeld_coefficient_mJ_per_K2_per_mol_of_atoms": 1.24, "density_g_per_cm3": 6.7, "volume_Å3_per_atom": 25.56, "magnetic_order": "none", "dimensions_of_bonding": 3, "is_polar": false, "nearest_neighbours_Å": {"Ag–In": 2.72, "Y–In": 3.17}, "neighbours": {"Y1": "7 In at 3.21 to 3.46 Å, 4 Ag (2 at 3.24, 1 at 3.33 and 1 at 3.49 Å) and 2 Y at 3.69 and 3.82 Å", "Y2": "6 In at 3.17 to 3.35 Å, 2 Ag at 3.35 Å and 2 Y at 3.58 and 3.69 Å", "Ag": "4 In (2 at 2.72, 1 at 2.80 and 1 at 3.00 Å) and 6 Y at 3.24 to 3.49 Å", "In1": "3 Ag (2 at 2.72 and 1 at 3.00 Å), 1 In at 2.87 Å and 6 Y at 3.25 to 3.46 Å", "In2": "1 Ag at 2.80 Å, 1 In at 2.94 Å and 7 Y at 3.17 to 3.35 Å"}, "lowest_mixture_of_other_formulas": [{"formula": "YAgIn", "space_group": "P-62m", "share_of_atoms": 0.6, "formation_energy_eV_per_atom": -0.513, "structure_is_by_analogy": true}, {"formula": "YIn", "space_group": "Cmcm", "share_of_atoms": 0.4, "formation_energy_eV_per_atom": -0.621, "structure_is_by_analogy": true}], "energy_above_that_mixture_meV_per_atom": 22}, "structure": {"cell": {"a": 11.152, "b": 4.663, "c": 10.969, "beta": 116.33}, "sites": [["Y", "4i", 0.0162, 0, 0.3336], ["Y", "4i", 0.1771, 0, 0.1033], ["Ag", "4i", 0.2797, 0, 0.6609], ["In", "4i", 0.3564, 0, 0.431], ["In", "4i", 0.4669, 0, 0.1158]], "relaxed_in": "r²SCAN", "before_relaxation": {"source": "a calculated one from the Alexandria database", "space_group": "C2/m", "cell": {"a": 11.205, "b": 4.698, "c": 10.935, "beta": 115.98}, "sites": [["Y", "4i", 0.0159, 0, 0.3337], ["Y", "4i", 0.1759, 0, 0.1012], ["Ag", "4i", 0.2803, 0, 0.6615], ["In", "4i", 0.3569, 0, 0.4289], ["In", "4i", 0.4654, 0, 0.1168]]}}, "notes_on_the_results": {"notes": ["The YIn in the mixture lies 17 meV per atom below a measured form, which is in space group Pm-3m (COD 1539397).", "No lower state came from starting with parallel or opposed spins."]}, "run_times": {"relaxation_and_ground_state": ["The learned potential PET-MAD, first guess at the structure, which DFT may not use (10 atoms): 15 s on 4 vCPUs (AMD EPYC).", "r²SCAN single point, 3 runs (10 atoms): from 10 s (128 k-points, light settings) to 37 s (50 k-points, spin-polarised) on 4 vCPUs, summing to 62 s.", "r²SCAN single point, 9 runs: from 10 s (10 atoms, 128 k-points, spin-polarised, light settings) to 31 s (20 atoms, 81 k-points, spin-polarised, light settings) on 16 vCPUs (Intel Xeon), summing to 2.6 min.", "r²SCAN relaxation (10 atoms, 192 k-points, 6 steps): 18 s on 16 vCPUs (Intel Xeon).", "r²SCAN single point with band energies (10 atoms, 200 k-points, bands at 278 k-points): 23 s on 16 vCPUs (Intel Xeon).", "Together these used 58 vCPU-minutes."]}}